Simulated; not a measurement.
{"film": "W", "face": "W(110)", "precursor": "WH2Cp2", "co_reactants": ["CH3CH(CH3)OH"], "abbreviations": {"CpH": "cyclopentadiene, C5H6", "Cp": "cyclopentadienyl, C5H5"}, "about": "A calculated cycle of thermal atomic layer deposition (ALD), in growth on one face of the film itself, so it says nothing of nucleation on another material. Its values are calculated, and use a measurement only where they say so. The precursor and the process may never have been tried, and volatility wasn't calculated. * marks an adsorbed species, (g) a gas and (s) a solid. Formulas show which atoms are joined, and no multiple bonds.", "caveat": "In rev-vdW-DF2's tests of this slab with Cl, CO and an adatom, a finer k-mesh than the energies' moved an energy of adsorption by up to 0.04 eV (2.1%), a wider cell (where the site was the same) by 0.010 eV (0.5%), and more held layers by 0.02 eV (0.8%), where the percentages are of those energies' mean size.", "series": ["Thermal ALD on W(110) with CH3CH(CH3)OH, in which the metal's precursor changes", "Thermal ALD on W(110) from WH2Cp2, in which the co-reactant changes", "Thermal ALD from WH2Cp2 and CH3CH(CH3)OH, in which the film or its face changes"], "conditions": "WH2Cp2 at 10 Pa for 2 s, then CH3CH(CH3)OH at 100 Pa for 10 s, each followed by 5 s in vacuum.", "method": {"slab": "The slab was cut from the crystal at rev-vdW-DF2's lattice (a = 3.172 Å), and is 6.7 Å thick, with its lowest 50% of atoms held.", "dft": "Plane-wave PAW DFT in our DFT code. Each adsorbed fragment and each step was calculated alone on a slab about 11 to 14 Å wide. Learned potentials proposed poses and paths, and rev-vdW-DF2 gave the structures and the adsorbates' harmonic vibrations. r²SCAN+rVV10, optB88-vdW and RPBE are single points on those. optB88-vdW is close kin to rev-vdW-DF2, so their agreement shows little. RPBE has no dispersion, and can leave a molecule unbound on those structures, which acts as a false barrier to its landing, so its kinetics means little for bulky precursors.", "network": "The steps were listed by rule: the loss of each ligand, the scissions of small fragments, chosen transfers of H and of ligands, and the ways to volatile products. A step outside that list may be faster. A metal complex or silane that any of our cycles doses is taken only in the pose in which it lands, even where a step makes it on the face. Some have a form that is lower by 0.2 to about 2 eV, so such a step can be far too slow. A larger ligand breaks down only by the one or two routes that a rough search with the learned potential PET-MAD found easiest, and takes H in one order. That choice matters: for one Ru precursor, adding other cycles' carbon fragments cut the growth 7 to 600 times, and the precursor's own deposition thousands of times.", "rates": "Harmonic transition-state theory, on the adsorbates' own modes less a saddle's lowest, with those under 50 cm⁻¹ raised to that, and ideal gases with their full entropy. There's no tunnelling, and equivalent paths count once. Diffusion and a molecule's landing in its adsorbed state are assumed to have no barrier. An atom joins or leaves a solid, with no barrier, as a bare adatom. On a flat face a lone one usually lies well above the solid, so the last ligand may leave more easily at a real step or island. A metal atom can also do so with one of the face's O, as at a kink, and in a further run with one halogen. Either can give etching, which may or may not be real. Where DFT's layers of a compound film's own elements, or of Al or Zn, gather into islands, atoms also pass straight between those and the solids, which can speed etching as well as growth, though a step's values are a lone adatom's. Other atoms first have to leave theirs.", "simulation": "Our own mean-field rate equations, with 15 sites a nm² and nothing fitted to measurements, ran from the clean face for up to 100 cycles. Residues can go on building up for thousands, so even a growth that isn't marked as still changing may later fall, or stop. By-products never return, one with a metal, Si or B but no C or H leaves no faster than its vapour pressure in that functional allows (where it isn't also a reactant, and the calculated solids and 100 Pa of O2 can make it up; RPBE's is often many powers of ten above the others', and can give false etching), and the face keeps its structure. In a cycle, residues stay on top and block the face, and a solid that their chemical potentials favour is only noted. The precursor was also run by itself, on the steps that all its cycles on this face share, and once more with its metal's carbides, nitrides, oxides and phosphides free to grow and one atomic layer of the film within reach. Any carbon of its own can also become graphite, with no barrier, in a third such run, and in no other. In those three its own O, and its N except on a nitride, are crowded as its other fragments are. No other solid has a surface of its own, so the model can miss the growth of an oxide that ends a real window. The cycles ended sooner only where they repeated exactly, or were very slow to integrate. Any others are marked as still changing if their deposit varied by over 5% plus 0.005 atoms a nm² in the last 30, unless they swing. A swing's mean can depend on the time steps. Bare foreign adatoms that are under 1e-20 a site name no solid, unless the face also holds islands of them, or bare carbon chains.", "crowding": "A fragment's binding weakens as in DFT's layers of it, or of one with the same two or more atoms other than H, and steeply beyond the densest, which a small cell can make too sharp for a large ligand. Any other, and NH3, is raised by the layer's spreading pressure times its van der Waals footprint, and if it's volatile by at most its binding. Any attraction in DFT's layers is left out, unless single atoms gather into islands. A gas with a calculated vapour pressure counts as volatile above 1e-4 Pa, a sharp switch that can itself start or stop the growth. Only this cycle's own layers lend their curves, so another cycle on this face may crowd the same fragment differently. A molecule that may lie on top of the layer takes almost no room, so one that evaporates slowly can pile up past a layer. A metal complex's saddle is raised as its reactants are, and any other by the mean of its two sides. There are no hydrogen bonds between unlike species, so NH3 and H2O are hindered too much. In 5678 of our rev-vdW-DF2 calculations of a fragment or a saddle in a layer of another, made after this rule was chosen, the mean rise was 0.52 eV, and 0.80 eV by this rule, whose mean error was 0.50 eV (77% of the rises' mean size). 40% of those layers were of O, CO, Cl or F, and 75% on pure metals. A full layer can jam, since a step's products need their whole size in it, which can give a false lack of growth. Growth can be very sensitive to those sizes: making one residue 7% smaller cut one cycle's a hundredfold, and giving fragments that differ only in H their own sizes, in place of one, moved some onsets by over 200 K, in several functionals alike. The model also assumes that H crowds only H, that bare metal atoms crowd only each other, that a co-reactant's own O, N, halogen, Si, B, Al or Zn species crowd only each other (but for O beside a halide or oxide precursor), and that all the rest crowd each other. In DFT's layers those groups do crowd each other. The assumption stands in for a real layer's defects and for reactions on top of it, so the groups' amounts can add up to more than a real face holds. One further run has a single group. Where a layer was calculated in two cells, and its lone fragment binds more strongly in the wider one than in the narrower, that gain is left out, as is any smaller repulsion."}, "checks_against_measurements": ["This model missed our pass mark against published processes (70% of each outcome right, and temperatures within 50 K, better than guessing their median and 75% in order). So did an earlier version, whose cases guided its changes. It ran at its own doses, on flat faces, and is fitted to no case, but wasn't built blind to any. Growth counted, self-limited or not, at any temperature that the paper tried, unless one foreign solid stayed favoured. The figures are rev-vdW-DF2's. Its new cases are too few for a pass. Of 6 processes that grew the metal, it grew it in 3, but all of those are just old cases with one more dose. In 6 that grew an oxide or a nitride, it grew no metal, but nothing else either. For 7 precursors, its temperatures of decomposition were a mean 219 K from the published ones (42% of the absolute temperature; +162 K with its sign), or 120 K (23%; +40 K) if their carbon can become graphite, against 85 K for guessing their median. Many of the published ones are only upper bounds, and one is disputed. On the old cases, which are no test of the changes, it grew the metal in 19 of the 24 that did (RPBE in 4, and rev-vdW-DF2 in 2 if every adsorbate crowds every other), and wrongly in 3 of the 11 that didn't. It was off by 78 K (16%; +58 K) in 18 lowest reported temperatures of growth, against 47 K for guessing, and by 267 K (50%; +255 K) in 8 of decomposition, or 126 K (24%; +37 K) with graphite, against 86 K. Temperatures outside 50 to 650 °C count as those ends, and without graphite 9 of the 15 precursors didn't decompose below 650 °C. Most of the processes that grew the metal burn the ligands of Ru, Rh or Ir, and none confirms the model's growth from a chloride, or of a silicide or an aluminide.", "The model also missed our pass mark on published processes for Co, Cu, Ni, Pt, W and four nitrides, with no silicide or aluminide among them. They were listed beforehand, but the model was then changed after runs on closely related cycles, and a few weren't calculated. In rev-vdW-DF2 it grew the metal in 13 of 15 that did (7 if every adsorbate crowds every other, and 4 in RPBE), though two of those were only a Cu precursor's own decomposition. The count stayed at 13 until more of nitrogen's steps were added, which made it 14, but that came after these results had been seen, so the gain is no test. It grew the metal in just 2 of 12 more that had been set aside as poorer tests. It grew a conducting nitride in 2 of 10 that did, and only from 450 °C. Of 28 that gave an oxide, another nitride or nothing, it wrongly grew the conductor in 11 (4 with that crowding), and nothing in 14. With O₂ or O₃ as the only co-reactant, all 12 processes of Co, Cu, Ni and W really gave oxides, but it gave the metal in 7. It was off by a mean 122 K (23% of the absolute temperature; +89 K with its sign) in 11 lowest reported temperatures of growth, most of all on the nitrides, against 79 K for guessing their median. In 11 temperatures of decomposition, many only bounds and none on Cu or Ni, it was off by 264 K (51%; +264 K), or 135 K (26%; +84 K) with graphite, against 66 K. Those figures count as 650 °C the 2 that didn't grow below that, and the 7 that didn't decompose (1 with graphite).", "Against the tabulated enthalpies of 26 whole reactions of 12 precursors (halides, carbonyls and RuO₄), for each molecule of precursor, the mean absolute error was 1.57 eV (47% of the mean size) in rev-vdW-DF2, 1.59 (47%) in r²SCAN+rVV10, 1.94 (57%) in optB88-vdW and 1.76 (52%) in RPBE. Every one was too far uphill in every method, so the methods' spread doesn't show this error. VASP repeated three of them in all but RPBE, and was a further 0.05 to 0.36 eV uphill (2% to 13% of the error). In rev-vdW-DF2, 93 differences between them of over 0.3 eV (5.1 on average) were 15% off, and 95% had the right sign. So rev-vdW-DF2 missed our pass mark (0.5 eV and 15%). For 3 that burn two precursors' ligands, the mean absolute error was 5.53 eV (8.9% of the mean size) in rev-vdW-DF2, 4.46 (7.1%) in r²SCAN+rVV10, 5.67 (9.1%) in optB88-vdW and 4.88 (7.8%) in RPBE. So rev-vdW-DF2 missed our pass mark (the same).", "Against 15 barriers of small molecules on Ru, Rh, Ir and NiAl, derived from measurements (three are those of functionals that match molecular beams, one of them RPBE), the mean absolute error was 0.41 eV (46% of the mean size) in rev-vdW-DF2, 0.50 (55%) in r²SCAN+rVV10, 0.35 (39%) in optB88-vdW and 0.16 (18%) in RPBE. On average rev-vdW-DF2 put the 7 from the gas 0.56 eV (77%) too low, the 5 splittings on the surface 0.29 eV (31%) too low and the 3 recombinations 0.28 eV (22%) too high. In rev-vdW-DF2, 29 differences between them of over 0.2 eV (0.87 on average) were 58% off, and 86% had the right sign. So rev-vdW-DF2 missed our pass mark (0.2 eV and 25%, with differences under 50% off and 85% right in sign). RPBE met it. Trends between faces are barely tested. No measured case had a halogen, a precursor or a large ligand, or was on Mo or a silicide.", "Against 9 binding energies of H, O and small molecules on Ru, Rh and Ir, derived from measurements, the mean absolute error was 0.33 eV (29% of the mean size) in rev-vdW-DF2, 0.49 (43%) in r²SCAN+rVV10, 0.33 (29%) in optB88-vdW and 0.29 (25%) in RPBE. In rev-vdW-DF2, all of them were too strong. RPBE's error is mostly that of NH₃ and two alkanes, which it binds too weakly or not at all. In rev-vdW-DF2, 7 differences between them of over 0.2 eV (0.61 on average) were 25% off, and 100% had the right sign. So rev-vdW-DF2 missed our pass mark (0.2 eV and 25%, with differences under 50% off and 85% right in sign). Trends between faces are barely tested. No measured case had a halogen, a precursor or a large ligand, or was on Mo or a compound."], "this_network": {"fragments": 76, "steps": {"with a saddle": 107, "with no saddle on their lowest proposed path": 2, "with an estimated top": 1, "left out for want of a value": 2}, "layers": 12, "left_out": ["WH* + H* → W* + H2*", "WH2* + H* → WH* + H2*"]}, "how_steps_are_given": "Each functional's list is the reaction energy and the barrier (electronic, in eV), and log10 of the rate constant per second at 200, 300 and 400 °C. All are for the bare face, and count from reactants that lie apart, so crowding changes them. A rate is the constant times each reactant's coverage, and a landing's is for one site at its dose's pressure. The bonds and the prefactor are rev-vdW-DF2's, and the prefactor goes with the electronic barrier at 300 °C. The lists of fastest steps rank only scissions, chosen transfers and desorption, and not additions or most other reverse steps, which may be faster.", "cycle": {"simulation": "rev-vdW-DF2's at 400 °C", "outcome": "no growth of W, with solid C favoured", "route": "A closed route for one unit of film, which doesn't run at any useful rate. It's pieced together from the commonest steps in any of that simulation's cycles, with a preference for taking up a co-reactant and for ordinary by-products.", "net": {"reaction": "WH2Cp2(g) + 1/4 CH3CH(CH3)OH(g) → W(s) + 7/2 CH3CCH(g) + 1/4 CO(g)", "electronic energy, and free energy at 200, 300 and 400 °C with each gas at 1 bar, in eV": {"rev-vdW-DF2": [4.9, 2.37, 1.87, 1.37], "r²SCAN+rVV10": [5.14, 2.61, 2.11, 1.62], "optB88-vdW": [4.67, 2.14, 1.64, 1.15], "RPBE": [3.92, 1.38, 0.88, 0.39]}, "agreement": "The functionals agree on the sign at 300 °C, where they differ by up to 1.23 eV, or 76% of its mean size.", "by_other_methods": {"about": "Enthalpy at 298 K, partly from measurement. The gases and the solid's free atoms are in each method, in Gaussians, with rev-vdW-DF2's vibrations. The atoms condense by their elements' measured enthalpies of sublimation (CRC Handbook, 2000), and a compound forms from its elements in rev-vdW-DF2. It has no spin–orbit coupling, whose lowering of a heavy atom would put deposition further downhill. No rate or simulation uses it. Against the tabulated enthalpies of 12 reductions of gaseous halides and oxides by H₂, the mean absolute error was 0.46 eV (20% of the mean size) in ωB97M-V, 0.55 (23%) in ωB97M(2) and 0.35 (15%) in CCSD(T). So ωB97M-V missed our pass mark (0.5 eV and 15%). On the 26 reactions by which the slabs' methods were checked, the mean absolute error was 0.72 eV (21% of the mean size) in ωB97M-V, 0.85 (25%) in ωB97M(2) and 0.32 (9.4%) in CCSD(T). On the 3 that burn ligands, the mean absolute error was 1.68 eV (2.7% of the mean size) in ωB97M-V, 1.68 (2.7%) in ωB97M(2) and 0.32 (2.1%) in CCSD(T) (on the 1 that gave a value). No scored case had Rh or Ir.", "enthalpy_at_25_°C_eV": {"CCSD(T)": 4.38, "ωB97M-V": 4.22, "ωB97M(2)": 5.02}}}, "doses": [{"dose": "WH2Cp2", "sum": "WH2Cp2(g) + CCHCC* → W(s) + 13/4 CH3CCH(g) + 17/8 C2*", "steps": [{"step": "WH2Cp2(g) → WH2Cp2*", "rev-vdW-DF2": [-5.02, 0.0, 3.7, 3.6, 3.6], "r²SCAN+rVV10": [-5.53, 0.0, 3.7, 3.6, 3.6], "optB88-vdW": [-4.8, 0.0, 3.7, 3.6, 3.6], "RPBE": [-2.82, 0.0, 3.7, 3.6, 3.6]}, {"step": "WH2Cp2* → WHCp2* + H*", "rev-vdW-DF2": [-0.16, 0.25, 11.5, 11.9, 12.2], "r²SCAN+rVV10": [-0.29, 0.2, 12.0, 12.3, 12.5], "optB88-vdW": [-0.1, 0.3, 11.0, 11.5, 11.8], "RPBE": [-0.23, 0.23, 11.7, 12.1, 12.3], "bonds_at_the_saddle": "W–H 2.35 Å", "log10_prefactor": 14.1}, {"step": "WHCp2* → WCp2* + H*", "rev-vdW-DF2": [-0.19, 0.14, 12.1, 12.2, 12.4], "r²SCAN+rVV10": [-0.31, 0.14, 12.1, 12.3, 12.4], "optB88-vdW": [-0.13, 0.18, 11.6, 11.9, 12.0], "RPBE": [-0.13, 0.25, 11.0, 11.3, 11.6], "bonds_at_the_saddle": "W–H 2.36 Å", "log10_prefactor": 13.5}, {"step": "WCp2* → W(cyclo[CCHCHCHCH])(Cp)* + H*", "rev-vdW-DF2": [-0.73, 0.35, 10.6, 11.0, 11.3], "r²SCAN+rVV10": [-0.8, 0.35, 10.6, 11.0, 11.3], "optB88-vdW": [-0.79, 0.42, 9.8, 10.4, 10.8], "RPBE": [-0.84, 0.43, 9.7, 10.3, 10.7], "bonds_at_the_saddle": "C–H 1.53 Å", "log10_prefactor": 14.1}, {"step": "W(cyclo[CCHCHCHCH])(Cp)* → W(Cp)* + cyclo[CCHCHCHCH]*", "rev-vdW-DF2": [0.56, 0.95, 3.0, 4.7, 6.0], "r²SCAN+rVV10": [0.37, 1.03, 2.1, 4.0, 5.3], "optB88-vdW": [0.55, 0.93, 3.2, 4.9, 6.1], "RPBE": [0.27, 0.86, 3.9, 5.5, 6.6], "bonds_at_the_saddle": "W–C 3.32 Å", "log10_prefactor": 13.1}, {"step": "W(Cp)* → W* + (Cp)*", "note": "Its lowest proposed path only rose, with no saddle, so the barrier is a lower bound for that path.", "rev-vdW-DF2": [-0.06, 0.13, 11.3, 11.3, 11.3], "r²SCAN+rVV10": [-0.09, 0.14, 11.2, 11.2, 11.2], "optB88-vdW": [0.12, 0.33, 9.1, 9.5, 9.8], "RPBE": [0.57, 0.87, 3.4, 4.8, 5.8], "log10_prefactor": 12.4}, {"step": "(Cp)* → CHCHCHCHCH*", "rev-vdW-DF2": [-0.74, 0.48, 8.3, 9.1, 9.6], "r²SCAN+rVV10": [-0.9, 0.47, 8.3, 9.1, 9.6], "optB88-vdW": [-0.66, 0.5, 8.0, 8.9, 9.5], "RPBE": [-0.61, 0.5, 8.0, 8.8, 9.4], "bonds_at_the_saddle": "C–C 1.98 Å", "log10_prefactor": 13.2}, {"step": "cyclo[CCHCHCHCH]* → CHCHCHCHC*", "rev-vdW-DF2": [-1.03, 0.41, 9.3, 10.0, 10.5], "r²SCAN+rVV10": [-1.13, 0.45, 8.9, 9.7, 10.2], "optB88-vdW": [-1.03, 0.42, 9.2, 9.9, 10.4], "RPBE": [-1.02, 0.42, 9.2, 9.9, 10.4], "bonds_at_the_saddle": "C–C 1.94 Å", "log10_prefactor": 13.6}, {"step": "CHCHCHCHCH* → CHCHCHCHC* + H*", "rev-vdW-DF2": [-0.57, 0.38, 9.8, 10.5, 10.9], "r²SCAN+rVV10": [-0.68, 0.43, 9.3, 10.1, 10.6], "optB88-vdW": [-0.63, 0.35, 10.2, 10.8, 11.2], "RPBE": [-0.68, 0.33, 10.4, 10.9, 11.3], "bonds_at_the_saddle": "C–H 1.54 Å", "log10_prefactor": 13.8}, {"step": "CHCHCHCHC* → CHCCHCHC* + H*", "times": "2", "rev-vdW-DF2": [-0.84, 0.3, 10.7, 11.1, 11.3], "r²SCAN+rVV10": [-1.01, 0.26, 11.1, 11.4, 11.6], "optB88-vdW": [-0.77, 0.37, 9.9, 10.4, 10.8], "RPBE": [-0.81, 0.38, 9.8, 10.3, 10.7], "bonds_at_the_saddle": "C–H 1.42 Å", "log10_prefactor": 13.7}, {"step": "CHCCHCHC* → CCHCHC* + CH*", "times": "2", "rev-vdW-DF2": [-0.34, 0.93, 4.2, 5.8, 7.0], "r²SCAN+rVV10": [-0.53, 0.94, 4.1, 5.8, 6.9], "optB88-vdW": [-0.33, 0.95, 4.0, 5.7, 6.9], "RPBE": [-0.42, 0.95, 4.0, 5.7, 6.9], "bonds_at_the_saddle": "C–C 2.03 Å", "log10_prefactor": 14.0}, {"step": "CCHCHC* → CCHCC* + H*", "times": "2", "rev-vdW-DF2": [-0.03, 0.98, 3.6, 5.2, 6.4], "r²SCAN+rVV10": [-0.11, 1.03, 3.1, 4.8, 6.0], "optB88-vdW": [0.05, 1.07, 2.7, 4.5, 5.7], "RPBE": [0.05, 1.08, 2.6, 4.4, 5.6], "bonds_at_the_saddle": "C–H 1.41 Å", "log10_prefactor": 13.9}, {"step": "CCHCC* → CHC* + C2*", "times": "3", "rev-vdW-DF2": [-1.31, 0.26, 10.4, 10.8, 11.1], "r²SCAN+rVV10": [-1.62, 0.16, 11.5, 11.7, 11.9], "optB88-vdW": [-1.29, 0.31, 9.8, 10.4, 10.7], "RPBE": [-1.33, 0.33, 9.7, 10.2, 10.6], "bonds_at_the_saddle": "C–C 1.80 Å", "log10_prefactor": 13.1}, {"step": "C2* + H* → CHC*", "times": "1/4", "rev-vdW-DF2": [0.15, 1.16, 1.2, 3.4, 4.9], "r²SCAN+rVV10": [0.28, 1.31, -0.4, 2.0, 3.7], "optB88-vdW": [0.13, 1.17, 1.1, 3.3, 4.8], "RPBE": [0.12, 1.2, 0.8, 3.0, 4.6], "bonds_at_the_saddle": "C–H 1.61 Å", "log10_prefactor": 13.6}, {"step": "C2* → 2 C*", "times": "5/8", "rev-vdW-DF2": [0.17, 1.89, -6.3, -2.8, -0.4], "r²SCAN+rVV10": [0.07, 1.94, -6.9, -3.3, -0.8], "optB88-vdW": [0.24, 1.89, -6.3, -2.8, -0.4], "RPBE": [0.37, 1.86, -6.0, -2.6, -0.2], "bonds_at_the_saddle": "C–C 2.04 Å", "log10_prefactor": 13.8}, {"step": "C* + H* → CH*", "times": "5/4", "rev-vdW-DF2": [-0.11, 1.17, 1.2, 3.3, 4.8], "r²SCAN+rVV10": [-0.01, 1.26, 0.3, 2.6, 4.2], "optB88-vdW": [-0.17, 1.16, 1.3, 3.4, 4.9], "RPBE": [-0.25, 1.06, 2.4, 4.3, 5.7], "bonds_at_the_saddle": "C–H 1.58 Å", "log10_prefactor": 13.6}, {"step": "CHC* + CH* → CHCCH*", "times": "13/4", "rev-vdW-DF2": [1.17, 1.54, -3.4, -0.5, 1.5], "r²SCAN+rVV10": [1.38, 1.74, -5.5, -2.2, 0.0], "optB88-vdW": [1.2, 1.57, -3.7, -0.8, 1.3], "RPBE": [1.24, 1.6, -4.0, -1.0, 1.1], "bonds_at_the_saddle": "C–C 1.91 Å", "log10_prefactor": 13.0}, {"step": "CHCCH* + H* → CH2CCH*", "times": "13/4", "rev-vdW-DF2": [0.21, 1.13, 1.4, 3.5, 5.0], "r²SCAN+rVV10": [0.38, 1.23, 0.3, 2.6, 4.2], "optB88-vdW": [0.09, 1.14, 1.2, 3.3, 4.8], "RPBE": [0.09, 1.14, 1.3, 3.4, 4.9], "bonds_at_the_saddle": "C–H 1.42 Å", "log10_prefactor": 13.4}, {"step": "CH2CCH* + H* → CH3CCH*", "times": "13/4", "rev-vdW-DF2": [-0.09, 0.58, 6.9, 8.0, 8.8], "r²SCAN+rVV10": [-0.03, 0.67, 6.0, 7.3, 8.2], "optB88-vdW": [-0.15, 0.61, 6.6, 7.8, 8.6], "RPBE": [-0.18, 0.6, 6.7, 7.8, 8.6], "bonds_at_the_saddle": "C–H 1.62 Å", "log10_prefactor": 13.1}, {"step": "CH3CCH* → CH3CCH(g)", "times": "13/4", "rev-vdW-DF2": [4.42, 4.42, -28.8, -20.7, -15.0], "r²SCAN+rVV10": [4.91, 4.91, -34.0, -25.0, -18.7], "optB88-vdW": [4.23, 4.23, -26.8, -19.1, -13.6], "RPBE": [3.52, 3.52, -19.2, -12.8, -8.3], "log10_prefactor": 18.1}, {"step": "W* → W(s)", "reaction_energy_eV": {"rev-vdW-DF2": -1.3, "r²SCAN+rVV10": -1.36, "optB88-vdW": -1.22, "RPBE": -1.2}}]}, {"dose": "CH3CH(CH3)OH", "sum": "1/4 CH3CH(CH3)OH(g) + 17/8 C2* → 1/4 CH3CCH(g) + CCHCC* + 1/4 CO(g)", "steps": [{"step": "CH3CH(CH3)OH(g) → CH3CH(CH3)OH*", "times": "1/4", "rev-vdW-DF2": [-1.04, 0.0, 5.0, 5.0, 4.9], "r²SCAN+rVV10": [-1.21, 0.0, 5.0, 5.0, 4.9], "optB88-vdW": [-1.09, 0.0, 5.0, 5.0, 4.9], "RPBE": [-0.25, 0.0, 3.5, 3.3, 3.1]}, {"step": "CH3CH(CH3)OH* → CH3CH(CH3)O* + H*", "times": "1/4", "rev-vdW-DF2": [-1.53, 0.29, 11.2, 11.5, 11.6], "r²SCAN+rVV10": [-1.74, 0.27, 11.4, 11.6, 11.8], "optB88-vdW": [-1.51, 0.33, 10.7, 11.1, 11.3], "RPBE": [-1.19, 0.45, 9.4, 10.0, 10.4], "bonds_at_the_saddle": "O–H 1.20 Å", "log10_prefactor": 14.0}, {"step": "CH3CH(CH3)O* → CH3C(CH3)O* + H*", "times": "1/4", "rev-vdW-DF2": [-0.12, 0.83, 5.5, 6.8, 7.7], "r²SCAN+rVV10": [-0.24, 0.82, 5.6, 6.9, 7.8], "optB88-vdW": [-0.04, 0.94, 4.4, 5.8, 6.9], "RPBE": [0.04, 0.98, 3.9, 5.5, 6.6], "bonds_at_the_saddle": "C–H 1.56 Å", "log10_prefactor": 14.1}, {"step": "CH3C(CH3)O* → CH3CCH3* + O*", "times": "1/4", "rev-vdW-DF2": [-1.27, 0.21, 11.4, 11.7, 12.0], "r²SCAN+rVV10": [-1.5, 0.21, 11.3, 11.7, 11.9], "optB88-vdW": [-1.11, 0.18, 11.6, 11.9, 12.1], "RPBE": [-1.09, 0.19, 11.6, 11.9, 12.1], "bonds_at_the_saddle": "C–O 1.98 Å", "log10_prefactor": 13.5}, {"step": "CH3CCH3* → CH3CCH2* + H*", "times": "1/4", "rev-vdW-DF2": [-1.18, 0.02, 13.0, 13.1, 13.1], "r²SCAN+rVV10": [-1.3, 0.01, 13.0, 13.1, 13.1], "optB88-vdW": [-1.15, 0.05, 13.0, 13.0, 13.0], "RPBE": [-1.17, 0.03, 13.0, 13.1, 13.1], "bonds_at_the_saddle": "C–H 1.36 Å", "log10_prefactor": 13.3}, {"step": "CH3CCH2* → CH3CCH* + H*", "times": "1/4", "rev-vdW-DF2": [-1.36, 0.06, 12.6, 12.6, 12.7], "r²SCAN+rVV10": [-1.57, 0.02, 13.0, 13.0, 13.0], "optB88-vdW": [-1.34, 0.07, 12.4, 12.5, 12.6], "RPBE": [-1.44, 0.02, 12.9, 13.0, 13.0], "bonds_at_the_saddle": "C–H 1.22 Å", "log10_prefactor": 13.1}, {"step": "CH3CCH* → CH3CCH(g)", "times": "1/4", "values": "as above"}, {"step": "C2* + H* → CHC*", "values": "as above"}, {"step": "CHC* + C2* → CCHCC*", "rev-vdW-DF2": [1.31, 1.57, -3.6, -0.7, 1.4], "r²SCAN+rVV10": [1.62, 1.78, -5.8, -2.5, -0.2], "optB88-vdW": [1.29, 1.6, -3.9, -0.9, 1.2], "RPBE": [1.33, 1.66, -4.5, -1.4, 0.7], "bonds_at_the_saddle": "C–C 1.80 Å", "log10_prefactor": 13.1}, {"step": "C2* → 2 C*", "times": "1/8", "values": "as above"}, {"step": "C* + O* → CO*", "times": "1/4", "rev-vdW-DF2": [1.85, 2.49, -13.0, -8.4, -5.2], "r²SCAN+rVV10": [2.06, 2.76, -15.9, -10.8, -7.2], "optB88-vdW": [1.81, 2.45, -12.6, -8.0, -4.9], "RPBE": [1.53, 2.36, -11.6, -7.2, -4.2], "bonds_at_the_saddle": "C–O 1.88 Å", "log10_prefactor": 13.5}, {"step": "CO* → CO(g)", "times": "1/4", "rev-vdW-DF2": [2.05, 2.05, -5.1, -1.4, 1.2], "r²SCAN+rVV10": [2.33, 2.33, -8.1, -3.9, -1.0], "optB88-vdW": [1.95, 1.95, -4.0, -0.5, 1.9], "RPBE": [1.52, 1.52, 0.5, 3.2, 5.1], "log10_prefactor": 16.6}]}]}, "competing_reactions": {"fastest_steps_of_each_reactant_and_ligand": {"WH2Cp2*": [{"step": "WH2Cp2* → WHCp2* + H*", "values": "as above"}, {"step": "WH2Cp2* → WH2(Cp)* + (Cp)*", "rev-vdW-DF2": [-0.29, 0.46, 8.0, 8.8, 9.4], "r²SCAN+rVV10": [-0.49, 0.41, 8.6, 9.4, 9.8], "optB88-vdW": [-0.3, 0.52, 7.5, 8.4, 9.0], "RPBE": [-0.63, 0.4, 8.7, 9.4, 9.9], "bonds_at_the_saddle": "W–C 2.75 Å", "log10_prefactor": 12.9}, {"step": "WH2Cp2* → WH2(cyclo[CCHCHCHCH])(Cp)* + H*", "rev-vdW-DF2": [-0.81, 0.75, 6.8, 8.0, 8.8], "r²SCAN+rVV10": [-0.9, 0.83, 6.0, 7.3, 8.3], "optB88-vdW": [-0.81, 0.79, 6.4, 7.7, 8.6], "RPBE": [-0.84, 0.8, 6.3, 7.6, 8.5], "bonds_at_the_saddle": "C–H 1.69 Å", "log10_prefactor": 14.6}, {"step": "WH2Cp2* → WH2Cp2(g)", "rev-vdW-DF2": [5.02, 5.02, -36.2, -26.7, -20.1], "r²SCAN+rVV10": [5.53, 5.53, -41.6, -31.2, -24.0], "optB88-vdW": [4.8, 4.8, -33.9, -24.9, -18.5], "RPBE": [2.82, 2.82, -12.7, -7.4, -3.7], "log10_prefactor": 17.4}], "CH3CH(CH3)OH*": [{"step": "CH3CH(CH3)OH* → CH3CH(CH3)O* + H*", "values": "as above"}, {"step": "CH3CH(CH3)OH* → CH3CH(CH3)OH(g)", "rev-vdW-DF2": [1.04, 1.04, 6.1, 7.8, 9.0], "r²SCAN+rVV10": [1.21, 1.21, 4.3, 6.3, 7.8], "optB88-vdW": [1.09, 1.09, 5.5, 7.4, 8.7], "RPBE": [0.25, 0.25, 13.0, 13.1, 13.1], "log10_prefactor": 17.0}, {"step": "CH3CH(CH3)OH* → CH3CH(CH2)OH* + H*", "rev-vdW-DF2": [-0.56, 0.68, 6.2, 7.2, 7.9], "r²SCAN+rVV10": [-0.76, 0.65, 6.4, 7.4, 8.1], "optB88-vdW": [-0.45, 0.77, 5.2, 6.4, 7.2], "RPBE": [-0.25, 0.9, 3.8, 5.2, 6.2], "bonds_at_the_saddle": "C–H 1.46 Å", "log10_prefactor": 13.1}], "(Cp)*": [{"step": "(Cp)* → CHCHCHCHCH*", "values": "as above"}, {"step": "(Cp)* → cyclo[CCHCHCHCH]* + H*", "rev-vdW-DF2": [-0.29, 0.91, 5.3, 6.8, 7.8], "r²SCAN+rVV10": [-0.45, 0.95, 4.9, 6.5, 7.5], "optB88-vdW": [-0.25, 0.95, 4.9, 6.5, 7.5], "RPBE": [-0.27, 0.94, 5.1, 6.6, 7.6], "bonds_at_the_saddle": "C–H 1.63 Å", "log10_prefactor": 14.8}]}, "the_precursor_alone": {"about": "One dose and purge of the precursor on the clean face at 400 °C, in rev-vdW-DF2's simulation.", "gases_given_off_less_taken_up_per_nm2": {"H2(g)": 8.4, "WH2Cp2(g)": -1.6, "C2H2(g)": 0.051}, "left_on_each_nm2": {"C2*": 4.7, "CCHCC*": 1.3, "CHCCHCHC*": 0.13}, "one_of_its_routes": "WH2Cp2(g) → W(s) + 2 CCHCC* + 5 H2(g) + C2*", "steps": [{"step": "WH2Cp2(g) → WH2Cp2*", "values": "as above"}, {"step": "WH2Cp2* → WHCp2* + H*", "values": "as above"}, {"step": "WHCp2* → WCp2* + H*", "values": "as above"}, {"step": "WCp2* → W(cyclo[CCHCHCHCH])(Cp)* + H*", "values": "as above"}, {"step": "W(cyclo[CCHCHCHCH])(Cp)* → W(Cp)* + cyclo[CCHCHCHCH]*", "values": "as above"}, {"step": "W(Cp)* → W* + (Cp)*", "values": "as above"}, {"step": "(Cp)* → CHCHCHCHCH*", "values": "as above"}, {"step": "cyclo[CCHCHCHCH]* → CHCHCHCHC*", "values": "as above"}, {"step": "CHCHCHCHCH* → CHCHCHCHC* + H*", "values": "as above"}, {"step": "CHCHCHCHC* → CHCCHCHC* + H*", "times": "2", "values": "as above"}, {"step": "CHCCHCHC* → CCHCHC* + CH*", "times": "2", "values": "as above"}, {"step": "CCHCHC* → CCHCC* + H*", "times": "2", "values": "as above"}, {"step": "CH* → C* + H*", "times": "2", "rev-vdW-DF2": [0.11, 1.28, 0.6, 2.8, 4.4], "r²SCAN+rVV10": [0.01, 1.27, 0.7, 2.9, 4.4], "optB88-vdW": [0.17, 1.33, 0.1, 2.3, 4.0], "RPBE": [0.25, 1.32, 0.2, 2.5, 4.1], "bonds_at_the_saddle": "C–H 1.58 Å", "log10_prefactor": 14.1}, {"step": "2 C* → C2*", "rev-vdW-DF2": [-0.17, 1.71, -4.8, -1.7, 0.5], "r²SCAN+rVV10": [-0.07, 1.87, -6.5, -3.1, -0.7], "optB88-vdW": [-0.24, 1.65, -4.1, -1.1, 1.0], "RPBE": [-0.37, 1.5, -2.5, 0.2, 2.2], "bonds_at_the_saddle": "C–C 2.04 Å", "log10_prefactor": 13.4}, {"step": "2 H* → H2*", "times": "5", "rev-vdW-DF2": [1.03, 1.07, 2.5, 4.6, 6.0], "r²SCAN+rVV10": [1.21, 1.23, 0.6, 3.0, 4.8], "optB88-vdW": [1.0, 1.05, 2.8, 4.7, 6.1], "RPBE": [1.01, 1.06, 2.7, 4.7, 6.1], "bonds_at_the_saddle": "H–H 1.05 Å", "log10_prefactor": 14.0}, {"step": "H2* → H2(g)", "times": "5", "rev-vdW-DF2": [0.43, 0.43, 10.3, 11.0, 11.5], "r²SCAN+rVV10": [0.58, 0.58, 8.8, 9.7, 10.4], "optB88-vdW": [0.37, 0.37, 11.0, 11.5, 11.9], "RPBE": [0.25, 0.25, 12.2, 12.6, 12.8], "log10_prefactor": 14.8}, {"step": "W* → W(s)", "values": "as above"}]}, "by_thermodynamics": {"about": "Each reactant's most favourable overall reaction by itself or with the film, whatever its rate, among the calculated solids and this network's gases, by rev-vdW-DF2's free energy at 300 °C.", "WH2Cp2": {"reaction": "9 W(s) + WH2Cp2(g) → 10 WC(s) + 6 H2(g)", "electronic energy, and free energy at 200, 300 and 400 °C with each gas at 1 bar, in eV": {"rev-vdW-DF2": [-6.65, -10.3, -10.79, -11.28], "r²SCAN+rVV10": [-6.09, -9.73, -10.22, -10.72], "optB88-vdW": [-6.27, -9.92, -10.41, -10.9], "RPBE": [-3.11, -6.76, -7.25, -7.74]}, "agreement": "The functionals agree on the sign at 300 °C, where they differ by up to 3.54 eV, or 37% of its mean size."}, "CH3CH(CH3)OH": {"reaction": "3.362 W(s) + CH3CH(CH3)OH(g) → 0.02128 W17O47(s) + 3 WC(s) + 4 H2(g)", "electronic energy, and free energy at 200, 300 and 400 °C with each gas at 1 bar, in eV": {"rev-vdW-DF2": [-1.14, -3.4, -3.68, -3.97], "r²SCAN+rVV10": [-0.8, -3.05, -3.33, -3.62], "optB88-vdW": [-1.2, -3.46, -3.74, -4.03], "RPBE": [0.18, -2.07, -2.36, -2.65]}, "agreement": "The functionals agree on the sign at 300 °C, where they differ by up to 1.38 eV, or 42% of its mean size."}}, "decomposition_in_the_gas": {"method": "Single points in Gaussian bases in our DFT code, on PBE0-D3(BJ) structures, for the single steps that a search with the learned potential OrbMol-v2 found likeliest. Saddles have transition-state theory's rates, and bonds that break without one a ceiling, from rejoining at every collision. The rates are for 10 Pa of the vapour in 100 Pa of N2, and are forward ones alone, so less is lost where the products rejoin. Surfaces, chains and routes of several steps aren't counted, and can be far faster. Against 5 measured rates of silanes' and aluminium alkyls' eliminations at high pressure, the rates were off by a mean factor of 18.1 in ωB97M-V, 19.8 in PBE0-D3(BJ) and 86.0 in r²SCAN-D4. As free-energy barriers, in ωB97M-V, 8 differences between them of over 0.2 eV (0.68 on average) were 29% off, and 100% had the right sign. So ωB97M-V missed our pass mark (tenfold, with differences under 50% off and 85% right in sign). No transition metal's rate was checked, nor the slowing at low pressure. These rates aren't in the simulation.", "WH2Cp2": {"fastest_at_400_°C": "WH2Cp2 → WCp2 + H2", "doubts": ["Some of these results are doubtful; see the notes after them."], "log10 of a ceiling on the calculated channels' forward rate per second at 200, 300 and 400 °C": {"ωB97M-V": [0.0, 3.2, 5.3], "PBE0-D3(BJ)": [-0.8, 2.5, 4.8], "r²SCAN-D4": [-0.6, 2.7, 5.0], "ωB97M(2)": [-3.0, 0.8, 3.4], "CCSD(T)": [-1.4, 2.0, 4.4]}, "notes_on_the_results": {"doubts": ["The fastest channel, WH2Cp2 → WCp2 + H2, needs a change of spin, so its real rate may be lower by many powers of ten."]}}, "CH3CH(CH3)OH": {"fastest_at_400_°C": "CH3CH(CH3)OH → CH3CHCH2 + H2O", "log10 of the calculated channels' forward rate per second at 200, 300 and 400 °C": {"ωB97M-V": [-16.1, -10.9, -7.3], "PBE0-D3(BJ)": [-15.7, -10.5, -6.9], "r²SCAN-D4": [-14.0, -9.2, -5.6], "ωB97M(2)": [-16.6, -11.3, -7.6], "CCSD(T)": [-16.9, -11.6, -7.8]}}}}, "simulated_growth": {"about": "Simulated every 25 °C. Growth is the metal's atoms a nm² in the last cycle, and counts from 0.15. It's unlimited, as in chemical vapour deposition, if it's over 30 or if a dose of the precursor by itself still deposits over a quarter as much after 200 to 1,900 s of it, on the shared steps, which lack any traps or routes that this cycle's add. That deposit may then still be changing, by tenfold or more. What one reactant deposits otherwise is named at about that share, and etching is a net loss of the metal. Such rates assume an endless supply of gas. Self-limited growth needn't be saturated, since the cycle may clear the residues that stop a reactant by itself. A window is where growth is self-limited, the metal's share of the deposit is within 9 at.% of the film's, the precursor doesn't go on depositing with its residues, and no foreign solid is named. One is named only if it's favoured at the end of every dose (in unlimited growth, of the precursor's), among the elements and the incomplete set of compounds, nearly all binary, that were calculated. The face also has to hold over one atom a nm² of each of its foreign elements, even if only in whole ligands, so a solid may be favoured within a window too. Of several, the one that gains most for each of its atoms is named, though another may be more stable. All four functionals put every checked deposition from a halide, a carbonyl or RuO4 too far uphill, by about half of its enthalpy's mean size, so a lack of growth, or etching, may be false even where they agree.", "doubt": "As the precursor lands, a ligand already lets go of much of its hold on the metal, so its binding includes that, and its first barriers aren't those of the whole molecule. Whether a search finds such a form is partly chance, and can make similar precursors' binding differ by over 2 eV. The precursor's carbon has no sink in the model's main runs, so any that stays shuts the face, and limits the growth by assumption. A lack of deposition by the precursor alone, or a window's upper end, is therefore no sign that it's stable. In the other limit, if its carbon can also become graphite with no barrier, which may be too easy, the precursor alone first goes on depositing at 150 °C in rev-vdW-DF2. Only bare C atoms and chains become graphite, so any other fragments can jam the face, and delay that by over 100 K.", "rev-vdW-DF2": {"outcomes": {"50 to 650 °C": "no growth of W, with solid C favoured"}, "°C": [100, 150, 200, 250, 300, 350, 400], "W in a cycle": [0, 0, 0, 0, 0, 0, 0], "W from the precursor alone, with no sink for its carbon": [0, 0, 0, 0, 0, 0, 0], "W from the precursor alone, if its residues can form solids, and its carbon graphite, with no barrier": [0, 0.72, 2.1, 7.6, 89, 930, 7000], "C left in broken ligands by its first dose": [18, 18, 18, 17, 17, 16, 15], "at_400_°C_where_the_cycles_give_no_growth": {"left_on_each_nm2": {"C2*": 5.1, "CCHCC*": 1.2}}}, "r²SCAN+rVV10": {"outcomes": {"50 to 650 °C": "no growth of W, with solid C favoured"}, "°C": [100, 150, 200, 250, 300, 350, 400], "W in a cycle": [0, 0, 0, 0, 0, 0, 0], "W from the precursor alone, with no sink for its carbon": [0, 0, 0, 0, 0, 0, 0], "W from the precursor alone, if its residues can form solids, and its carbon graphite, with no barrier": [0, 0.017, 1.6, 3.0, 22, 220, 1900], "C left in broken ligands by its first dose": [15, 18, 18, 18, 17, 16, 16], "at_400_°C_where_the_cycles_give_no_growth": {"left_on_each_nm2": {"C2*": 6.1, "CCHCC*": 0.59}}}, "optB88-vdW": {"outcomes": {"50 to 650 °C": "no growth of W, with solid C favoured"}, "°C": [100, 150, 200, 250, 300, 350, 400], "W in a cycle": [0, 0, 0, 0, 0, 0, 0], "W from the precursor alone, with no sink for its carbon": [0, 0, 0, 0, 0, 0, 0], "W from the precursor alone, if its residues can form solids, and its carbon graphite, with no barrier": [0, 0.89, 2.0, 6.6, 82, 880, 6200], "C left in broken ligands by its first dose": [18, 18, 18, 17, 17, 16, 16], "at_400_°C_where_the_cycles_give_no_growth": {"left_on_each_nm2": {"C2*": 4.6, "CCHCC*": 1.5}}}, "RPBE": {"outcomes": {"50 to 650 °C": "no growth of W, with solid C favoured"}, "°C": [100, 150, 200, 250, 300, 350, 400], "W in a cycle": [0, 0, 0, 0, 0, 0, 0], "W from the precursor alone, with no sink for its carbon": [0, 0, 0, 0, 0, 0, 0], "W from the precursor alone, if its residues can form solids, and its carbon graphite, with no barrier": [0.15, 2.3, 26, 450, 5000, 37000, 100000], "C left in broken ligands by its first dose": [18, 18, 17, 16, 15, 14, 14], "at_400_°C_where_the_cycles_give_no_growth": {"left_on_each_nm2": {"C2*": 7.0}, "most_limiting_step": "The face is still slowly filling with C, of which the doses remove less than they bring."}}, "rev-vdW-DF2, if every adsorbate crowds every other": {"50 to 75 °C": "no growth of W, with solid WC favoured", "100 to 650 °C": "no growth of W, with solid C favoured"}}, "one_simulated_cycle": {"about": "Cycle 100 of rev-vdW-DF2's simulation at 400 °C, on each nm². Only the largest amounts are given.", "doses": [{"dose": "WH2Cp2", "gases_given_off_less_taken_up": {}, "left_after_its_purge": {"C2*": 5.1, "CCHCC*": 1.2}}, {"dose": "CH3CH(CH3)OH", "gases_given_off_less_taken_up": {}, "left_after_its_purge": {"C2*": 5.1, "CCHCC*": 1.2}}]}, "simulated_window_up_to_400_°C": {"rev-vdW-DF2": "none", "r²SCAN+rVV10": "none", "optB88-vdW": "none", "RPBE": "none", "agreement": "No functional has one.", "rev-vdW-DF2, if every adsorbate crowds every other": "none", "rev-vdW-DF2, if the steps whose tops weren't found have no barrier": "none"}}